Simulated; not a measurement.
{"formula": "Sr4AuSb2", "space_group": "R-3m", "property": "orbital make-up of the electronic states", "method": {"name": "r²SCAN+rVV10, with Löwdin's projections of the states", "program": "our DFT code", "known_error": "In our tests on 61 crystals, our DFT code and VASP agreed within 0.05 eV on a centre and 1 point on a share nine times in ten, but another choice of orbitals often changes a share by 10 to 60% of itself, and typically moves a centre by 0.1 eV, or by 0.3 for an early metal's d and 0.7 for a metal's p."}, "notes": ["Our DFT code projects the states on free atoms' orbitals, made orthogonal by Löwdin's method, and our own script averages over energy, so counts and shares are approximate.", "A shell's centre is the mean energy of the middle 80% of its filled states, over all its element's atoms, and its marks are the means around their 10% and 90% points. Its count includes its share of the bonds, so a formally empty shell has one too.", "Energies are from the Fermi level, and states are counted down to −12 eV, or −17 for Sb 5s and Sb 5p. A shell may have gaps between its marks, so its centre is a mean and needn't be a level. Weight in a distant band can pull a mark far out, and the centre too.", "Densities of states are of both spins, and are converged to about 5%, except beside narrow peaks and in dips. Those at the Fermi level are averaged over about 0.1 eV, so beside a steep edge they take in its tail.", "The rest of the states lies in shells that aren't named, such as most elements' outer s, or in no orbital, as between the atoms. Most metals' empty p shells aren't projected on, so their neighbours' counts and shares take in part of that weight.", "The empty d shell of Sr is projected on for the shares, and not for the counts.", "The d shell of Sr is wide enough to take in part of the neighbours' states, so its weight at the Fermi level can be too high.", "These states are calculated without spin–orbit coupling, which would split Au 5d and Sb 5p."], "values": {"filled_shells": {"Au 5d": {"electrons_per_atom": 9.9, "centre_eV": -4.99, "lower_mark_eV": -5.1, "upper_mark_eV": -4.8}, "Sb 5s": {"electrons_per_atom": 1.8, "centre_eV": -9.63, "lower_mark_eV": -9.8, "upper_mark_eV": -9.0}, "Sb 5p": {"electrons_per_atom": 4.8, "centre_eV": -2.66, "lower_mark_eV": -3.9, "upper_mark_eV": -2.1}}, "states_at_the_fermi_level_per_eV_per_atom": 0.4, "mean_states_per_eV_per_atom_in_ranges_from_the_fermi_level": {"−1.5 to 0 eV": 0.099, "−0.3 to 0 eV": 0.42, "0 to 0.3 eV": 0.48, "0 to 1.5 eV": 0.85}, "shares_at_the_fermi_level_percent": {"Sr 4d": 76, "Sb 5s": 4, "Sb 5p": 3, "the rest": 16}, "states_at_the_fermi_level_per_eV_per_atom_of_its_element": {"Sr 4d": 0.53, "Au 5d": 0.012, "Sb 5s": 0.056, "Sb 5p": 0.048}}, "structure": {"cell": {"a": 5.517, "c": 27.21}, "sites": [["Sr", "6c", 0, 0, 0.1221], ["Sr", "6c", 0, 0, 0.3716], ["Au", "3a", 0, 0, 0], ["Sb", "6c", 0, 0, 0.246]], "relaxed_in": "r²SCAN+rVV10", "starting_structure": "a calculated one from the Alexandria database"}, "ground_state": {"method": "r²SCAN+rVV10", "program": "our DFT code", "energy_above_hull_meV_per_atom": 78, "magnetic_order": "none"}, "notes_on_the_results": {"notes": ["Within 1.5 eV of the Fermi level the density of states, per eV and atom and averaged over about 0.1 eV, is highest (1.29) at +1.45 eV. Unaveraged, it is under 0.002, as in a gap or a very light band, from about −1.28 to −0.38 eV.", "The remaining notes are on the crystal's structure and ground state.", "Spin–orbit coupling takes the ground state's density of states at the Fermi level from 0.40 to 0.54 per eV per atom."]}, "run_times": {"this_property": ["Our DFT code, r²SCAN+rVV10 single point with density of states, 2 runs (7 atoms, 8×8×8 k-mesh, 14×14×14 k-mesh for the density of states): 30 to 31 s each on 16 vCPUs (AMD EPYC).", "Of these, the runs added for the analysis of the shells (methods run: r²SCAN+rVV10) used 8.0 vCPU-minutes.", "Of these, the runs added for the analysis of the Fermi level (methods run: r²SCAN+rVV10) used 8.3 vCPU-minutes.", "A calculation may also rest on runs that weren't added for it."]}}